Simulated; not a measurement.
{"material": "amorphous Ga₁₂Se₇₄Te₁₄", "nominal_atomic_percent": {"Ga": 12.0, "Se": 74.0, "Te": 14.0}, "how_its_cells_were_made": "A learned potential (a NEP) cooled 6 melts of about 100 atoms (starting temperature 1200 K) at 0.7 K/ps, under 0.3 GPa, and another, PET-MAD, annealed them. VASP, in r²SCAN+rVV10 without spin, then relaxed each glass's atoms and volume at 0 K. The melts were cooled under a load, which was chosen to bring six trial glasses near their measured densities. So fast a quench leaves more disorder than a real glass has, and the composition may really crystallise or unmix.", "cell": "Number 4 of 6. One cell's values scatter about the glass's.", "atoms_in_the_cell": {"Ga": 12, "Se": 74, "Te": 14}, "structure": {"method": "A learned potential's quench, last relaxed in r²SCAN+rVV10 by our DFT code.", "cubic_cell_side_angstrom": 14.445, "positions_angstrom": {"Ga": [[11.35, 5.58, 4.7], [1.77, 0.27, 12.66], [7.09, 1.49, 8.62], [13.84, 6.94, 7.4], [6.34, 4.4, 6.13], [14.27, 12.16, 13.91], [14.43, 5.96, 10.63], [0.33, 2.41, 9.66], [12.05, 4.0, 8.33], [13.85, 7.27, 14.12], [13.91, 4.19, 13.69], [9.18, 3.46, 6.33]], "Se": [[4.59, 4.68, 7.63], [1.39, 14.33, 3.41], [8.38, 13.88, 8.67], [12.46, 11.78, 6.54], [1.65, 0.4, 10.07], [10.74, 3.31, 4.59], [2.92, 9.15, 7.35], [7.71, 11.29, 7.11], [9.26, 13.97, 10.91], [3.26, 13.02, 13.42], [2.19, 12.07, 6.12], [8.24, 3.27, 9.77], [5.31, 3.95, 10.96], [6.56, 14.16, 1.71], [5.2, 13.57, 5.13], [5.46, 11.75, 10.09], [5.25, 10.16, 0.35], [2.3, 2.64, 12.66], [0.67, 7.95, 1.58], [12.26, 4.75, 10.71], [8.28, 5.71, 6.48], [1.0, 6.0, 12.76], [10.43, 14.38, 5.3], [12.1, 5.65, 14.28], [1.61, 4.55, 9.49], [7.93, 9.18, 11.41], [13.49, 6.04, 3.72], [3.81, 6.26, 0.35], [13.53, 2.28, 7.66], [3.52, 2.65, 7.1], [7.8, 4.12, 13.46], [12.67, 9.24, 12.98], [1.02, 14.04, 5.7], [11.47, 2.3, 0.9], [6.96, 11.39, 13.65], [9.65, 7.07, 3.75], [7.15, 2.09, 6.14], [11.08, 12.54, 10.91], [3.05, 1.59, 3.43], [3.94, 7.43, 10.1], [14.28, 8.36, 5.51], [5.93, 5.28, 3.7], [0.05, 13.25, 9.18], [9.57, 9.08, 0.44], [2.71, 8.42, 0.54], [10.11, 2.54, 8.43], [12.34, 14.03, 9.47], [6.32, 8.61, 1.71], [7.3, 3.57, 2.74], [4.86, 13.04, 2.87], [10.97, 8.24, 2.05], [13.69, 11.42, 2.95], [0.82, 3.33, 1.01], [14.13, 8.06, 9.55], [5.42, 8.04, 5.27], [13.96, 14.44, 13.27], [10.54, 1.41, 13.38], [9.39, 7.76, 12.71], [3.08, 7.96, 5.28], [3.23, 10.99, 10.11], [12.53, 11.21, 0.91], [1.23, 5.41, 7.31], [8.84, 9.46, 5.98], [4.89, 1.02, 9.45], [8.1, 12.54, 0.92], [13.22, 2.72, 11.63], [5.53, 11.57, 6.36], [1.88, 11.84, 0.58], [12.16, 0.18, 1.87], [14.0, 10.83, 11.85], [11.6, 6.09, 7.22], [6.18, 9.73, 3.8], [3.07, 9.12, 11.51], [12.53, 0.47, 4.08]], "Te": [[8.04, 1.59, 13.72], [13.75, 3.53, 3.03], [1.94, 3.17, 5.1], [5.53, 13.96, 11.39], [0.53, 10.35, 7.1], [3.52, 5.11, 2.57], [5.91, 6.4, 11.39], [4.73, 3.08, 13.31], [10.19, 9.42, 8.17], [9.62, 12.6, 3.82], [11.68, 10.62, 4.5], [8.71, 5.02, 1.26], [11.59, 8.04, 10.86], [8.31, 7.67, 9.36]]}}, "density": {"method": "The volume that VASP's r²SCAN+rVV10 gave after the learned potential's quench.", "known_error": "It was about 4% under the measured density in 32 chalcogenide glasses and films.", "g_per_cm3": 4.66}, "thermal_conductivity": {"method": "Calculated by the harmonic theory of Allen and Feldman, in r²SCAN+rVV10 without spin, by our plane-wave PAW DFT code. That relaxed the cell's atoms again at its volume, to 0.003 eV/Å, and found its force constants by perturbation theory, at 420 eV and Γ. They were interpolated to 4×4×4 wavevectors, with the long-ranged forces of the Born charges. A mode's diffusivity sums its couplings to the others by the heat flux, and we gave that sum's delta function a Gaussian's standard deviation of 0.34 meV, which is four spacings of the lower half of the modes. The modes have Bose–Einstein statistics, and the structure is frozen at every temperature. Anharmonicity, the long free paths of sound waves, any electrons' heat and a film's interfaces are left out.", "known_error": "It usually reads low, and it failed its check on changes. For about 35 chalcogenide glasses and films at room temperature, it gave a median of about 0.75 of the measured value, and 0.6 to 1.15 for eight in ten. Most bulk selenides read about 0.7, as did Ge₂Sb₂Te₅, the best-measured film, while one laboratory's films and two Te-rich glasses mostly read high. It followed the changes among bulk Ge–Ga–Se glasses, but among like tellurides it did worse than assuming none. Other temperatures are unchecked, and many such glasses soften or crystallise below 600 K.", "at_300_k_w_per_m_k": 0.148, "along_x_y_and_z_at_300_k_w_per_m_k": [0.147, 0.153, 0.145], "by_temperature_w_per_m_k": {"100 K": 0.137, "150 K": 0.143, "200 K": 0.146, "250 K": 0.147, "300 K": 0.148, "400 K": 0.149, "500 K": 0.149, "600 K": 0.149}}, "dielectric_response": {"method": "Perturbation theory in r²SCAN+rVV10 by our DFT code, on one shifted k-point, with the ions' part from the harmonic modes at Γ. One soft mode can dominate that part in a cell.", "known_error": "These weren't checked against measurements, and defect levels in a quenched cell's gap can inflate them. In 99 chalcogenide cells the electronic constant was a median 6% above that of a method in VASP, and the static one 9%. In this cell, the program warned that the k-points may be too few for this response.", "electronic_dielectric_constant": 9.82, "static_dielectric_constant": 15.0, "mean_born_charges_e": {"Ga": 2.58, "Se": -0.59, "Te": 0.93}}, "run_times": ["r²SCAN+rVV10 relaxation, perturbation theory with a field and Allen–Feldman sums in our DFT code (100 atoms): 5,307 s on 16 vCPUs (AMD EPYC)."]}